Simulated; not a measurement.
{"formula": "Mo3P2", "space_group": "Pnma", "property": "orbital make-up of the electronic states", "method": {"name": "r²SCAN, with Löwdin's projections of the states", "program": "our DFT code", "known_error": "In our tests on 61 crystals, our DFT code and VASP agreed within 0.05 eV on a centre and 1 point on a share nine times in ten, but another choice of orbitals often changes a share by 10 to 60% of itself, and typically moves a centre by 0.1 eV, or by 0.3 for an early metal's d and 0.7 for a metal's p."}, "notes": ["Our DFT code projects the states on free atoms' orbitals, made orthogonal by Löwdin's method, and our own script averages over energy, so counts and shares are approximate.", "A shell's centre is the mean energy of the middle 80% of its filled states, over all its element's atoms, and its marks are the means around their 10% and 90% points. Its count includes its share of the bonds, so a formally empty shell has one too.", "Energies are from the Fermi level, and states are counted down to −17 eV. A shell may have gaps between its marks, so its centre is a mean and needn't be a level. Weight in a distant band can pull a mark far out, and the centre too.", "Densities of states are of both spins, and are converged to about 5%, except beside narrow peaks and in dips. Those at the Fermi level are averaged over about 0.1 eV, so beside a steep edge they take in its tail.", "The rest of the states lies in shells that aren't named, such as most elements' outer s, or in no orbital, as between the atoms. Most metals' empty p shells aren't projected on, so their neighbours' counts and shares take in part of that weight."], "structure": {"cell": {"a": 9.22, "b": 3.109, "c": 9.987}, "sites": [["Mo", "4c", 0.0594, 0.25, 0.1323], ["Mo", "4c", 0.2254, 0.25, 0.7683], ["Mo", "4c", 0.3681, 0.25, 0.0463], ["P", "4c", 0.3169, 0.25, 0.4671], ["P", "4c", 0.4756, 0.25, 0.8246]], "relaxed_in": "r²SCAN", "starting_structure": "a calculated one from the Alexandria database"}, "values": {"filled_shells": {"Mo 4d": {"electrons_per_atom": 5.4, "centre_eV": -2.92, "lower_mark_eV": -7.0, "upper_mark_eV": -0.6}, "P 3p": {"electrons_per_atom": 3.4, "centre_eV": -4.99, "lower_mark_eV": -6.9, "upper_mark_eV": -2.3}}, "states_at_the_fermi_level_per_eV_per_atom": 0.56, "mean_states_per_eV_per_atom_in_ranges_from_the_fermi_level": {"−1.5 to 0 eV": 0.68, "−0.3 to 0 eV": 0.64, "0 to 0.3 eV": 0.58, "0 to 1.5 eV": 0.54}, "shares_at_the_fermi_level_percent": {"Mo 4d": 86, "P 3p": 7, "the rest": 7}, "states_at_the_fermi_level_per_eV_per_atom_of_its_element": {"Mo 4d": 0.8, "P 3p": 0.1}}, "ground_state": {"method": "r²SCAN", "program": "our DFT code", "energy_above_hull_meV_per_atom": 43, "magnetic_order": "none"}, "notes_on_the_results": {"notes": ["Within 1.5 eV of the Fermi level the density of states, per eV and atom and averaged over about 0.1 eV, is highest (0.85) at −1.45 eV. Within 1.5 eV of the Fermi level it is lowest (0.44) at −1.20 eV."]}, "run_times": {"this_property": ["Our DFT code, r²SCAN single point with density of states (20 atoms, 176 k-points, 1,029-point k-mesh for the density of states): 53 s on 16 vCPUs (AMD EPYC)."]}}